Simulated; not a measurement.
{"formula": "Na3Tl2RuO6", "space_group": "C2/m", "property": "magnetic ground state among collinear orders", "method": {"name": "r²SCAN", "program": "dft", "known_error": "On oxides and halides that come out as metals without a U in our tests, it told rightly whether a magnet has a net moment or is an antiferromagnet in 25 of 44, and gave moments to 32 of 38 that have no magnetic order. Its competing phases and elements may have used any of our builds. Put on one zero, their energies agreed within 0.13 meV per atom in nine of ten, but about one magnetic run in fifty ended in another state."}, "notes": ["The moments are spins alone, and a site's is that within a sphere whose radius is about 0.4 of its atom's shortest bond. That holds only a third to three quarters of a 4d or 5d ion's spin.", "The values with spin–orbit coupling rest on a further run, with no atom moved and the spins started along c. All the others leave it out.", "Without a U, r²SCAN can turn an insulating oxide or halide with moments into a metal.", "The magnetic orders were compared without spin–orbit coupling, which is strong on Ru, and can change which is lowest.", "r²SCAN can give a metal moments that are too large, or that the real one lacks, and can choose the wrong order."], "caution": "Some of these results are doubtful; see the notes after them.", "values": {"magnetic_order": "ferromagnetic", "kind_of_order_is_decided_in_this_method": true, "net_moment_μB_per_formula_unit": 1.06, "magnetisation_T": 0.079, "site_moments_μB": {"Tl": -0.03, "Ru": 0.84}, "spin_polarisation_at_fermi_level_percent": -84, "with_spin_orbit": {"sizes_of_spin_moments_μB": {"Ru": 0.81}, "net_spin_moment_μB_per_formula_unit": 1.05}, "without_it_on_the_same_k_points": {"sizes_of_spin_moments_μB": {"Ru": 0.82}, "net_spin_moment_μB_per_formula_unit": 1.07}, "list_of_orders": [{"order": "parallel spins", "energy_meV_per_magnetic_atom": 0}, {"order": "spins opposed in all of the Ru–Ru pairs at 5.65 Å, none at 5.84 Å and all at 6.54 Å", "energy_meV_per_magnetic_atom": 2.9}, {"order": "spins opposed in none of the Ru–Ru pairs at 5.65 Å, 1/3 at 5.84 Å and none at 6.54 Å", "energy_meV_per_magnetic_atom": 42}, {"order": "spins opposed in none of the Ru–Ru pairs at 5.65 Å, 2/3 at 5.84 Å and none at 6.54 Å", "energy_meV_per_magnetic_atom": 68}]}, "structure": {"cell": {"a": 5.847, "b": 10.108, "c": 5.653, "beta": 110.67}, "sites": [["Na", "2a", 0, 0, 0], ["Na", "4g", 0, 0.3394, 0], ["Tl", "4h", 0, 0.1676, 0.5], ["Ru", "2d", 0, 0.5, 0.5], ["O", "4i", 0.2836, 0, 0.7055], ["O", "8j", 0.2134, 0.357, 0.716]], "relaxed_in": "r²SCAN", "starting_structure": "a calculated one from the Alexandria database"}, "ground_state": {"method": "r²SCAN", "program": "dft", "energy_above_hull_meV_per_atom": 43}, "notes_on_the_results": {"notes": ["By their coarse meshes of k-points, the list's energies can be several meV off.", "The polarisation is averaged over about 0.1 eV, and is negative since it favours the minority spin.", "This is the lowest state found from eight collinear starts. The list's distances and energies, per Ru, are from rougher runs with fewer k-points, on the structure relaxed from parallel spins. With the full k-points, and relaxed only where that promised a gain, the best other state lies 4.5 meV per Ru higher. The list leaves out further states, from +70 up.", "It isn't a half-metal: the majority spin has a gap of 0.48 eV, but the Fermi level lies 0.23 eV above it."]}}